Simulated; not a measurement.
{"material": "amorphous In₈₃Hf₁₇ oxide", "family": "amorphous oxide semiconductors", "design": {"base": "In", "second": "Hf", "second_percent": 17, "third": null, "third_percent": 0, "fourth": null, "fourth_percent": 0}, "nominal_atomic_percent": {"Hf": 6.58, "In": 32.11, "O": 61.32}, "method": "One cell of this glass, which learned potentials quenched from the melt and DFT then relaxed. One cell's values scatter about the glass's. Springs kept the hot anions from pairing. So fast a quench leaves more disorder than a real glass has, and the composition may really crystallise or unmix. VASP then calculated the cells in r²SCAN+rVV10 at one k-point, without spin. A cell counts as relaxed if no force is over 0.15 eV/Å. A learned potential proposes how the ions follow a strain or a field, and directions in which it slides are pinned. That can leave one cell's modulus a fifth too high. The moduli are Voigt's averages, an upper bound. Neighbours are counted within 1.32 times the cation's usual distance to its three nearest anions, and their means are over the cations. The mean bond length averages each kind of bond's median. The formation energy is from the elements' crystals and molecules, whose runs had their own cutoff and k-meshes, with no correction. The electrons' responses are plain r²SCAN's. The spectrum is of independent electrons on a finer mesh, with the empty bands raised by HSE06's shift. Tauc's line is fitted where α is 30,000 to 200,000 per cm, and no gap is given where it ends well below the cells' lowest transitions. The index is at 633 nm, from ε∞ in a finite field, with that spectrum's dispersion.", "check_against_measurements": {"summary": "Against measurements on dense films and bulk glasses of oxides and oxynitrides, this method's mean error, and its root-mean-square error in a change, were: density 1% low and 5% (45 cases); Young's modulus 18% low and 21% (29 cases); index 1% high and 3% (34 cases); dielectric constant κ 3% low and 37% (76 cases); Tauc gap 13% low and 23% (31 cases, and 1 with no value). Over amorphous materials of all sorts, they were 1% high and 2% for 50 bond lengths, and 1% high and 13% for 53 coordination numbers. No formation energy or thermal conductivity was compared.", "properties": {"density": {"bar": "met", "least_change_taken_as_resolved": "12%"}, "Young's modulus": {"bar": "missed, with an error in a change of 21% (23% among films), against a bar of 11% and 64% for predicting no change", "least_change_taken_as_resolved": "26%"}, "refractive index": {"bar": "missed, with an error in a change of 4.1% among films, against a bar of 3.5% and 19% for predicting no change", "least_change_taken_as_resolved": "7%"}, "dielectric constant κ": {"bar": "missed, with an error in a change of 37% (45% among films), against a bar of 15% and 90% for predicting no change", "least_change_taken_as_resolved": "57%"}, "mean bond length": {"bar": "missed, with an error in a change of 2.7% among films, against a bar of 2% and 22% for predicting no change", "least_change_taken_as_resolved": "4%"}, "mean coordination number": {"bar": "missed, with an error in a change of 13% (15% among films), against a bar of 10% and 69% for predicting no change", "least_change_taken_as_resolved": "17%"}}}, "atoms_in_the_cell": {"Hf": 7, "In": 32, "O": 62}, "density_g_per_cm3": 7.179, "youngs_modulus_gpa": 105.904, "mean_coordination": 5.718, "mean_bond_length_angstrom": 2.143, "formation_energy_ev_per_atom": -2.157, "bulk_modulus_gpa": 94.361, "shear_modulus_gpa": 40.331, "failures": [], "structure_from_the_learned_potential": {"cubic_cell_side_angstrom": 11.155, "positions_angstrom": {"Hf": [[10.495, 3.087, 0.839], [0.934, 7.355, 8.904], [9.08, 0.574, 7.761], [0.815, 9.741, 6.531], [0.094, 8.509, 0.536], [4.974, 0.053, 10.607], [0.259, 0.003, 9.855]], "In": [[8.926, 8.363, 9.509], [2.996, 6.039, 11.139], [5.838, 8.292, 4.791], [1.762, 0.287, 1.684], [5.781, 5.851, 2.013], [5.851, 8.042, 10.604], [0.141, 3.457, 8.18], [8.765, 10.776, 4.248], [3.211, 10.74, 4.623], [7.495, 2.867, 2.433], [8.99, 5.359, 10.245], [8.118, 8.071, 1.717], [4.744, 2.785, 4.69], [8.275, 11.151, 0.385], [3.088, 4.82, 7.697], [2.689, 2.296, 10.489], [6.268, 2.773, 7.887], [9.921, 5.536, 2.98], [9.098, 2.975, 5.693], [7.264, 5.324, 4.721], [3.316, 1.057, 7.74], [3.811, 8.523, 1.859], [0.17, 5.904, 5.97], [3.124, 5.933, 4.158], [0.595, 8.37, 3.69], [8.857, 7.939, 6.295], [1.166, 2.856, 4.149], [6.751, 5.888, 7.945], [6.302, 9.978, 7.846], [3.822, 7.961, 7.486], [5.974, 0.011, 2.796], [5.475, 4.063, 10.478]], "O": [[5.154, 6.507, 4.012], [7.795, 6.355, 2.887], [6.481, 4.076, 1.113], [0.048, 3.665, 5.783], [0.24, 10.522, 0.633], [7.772, 7.093, 10.846], [3.36, 4.059, 11.111], [5.704, 7.824, 8.485], [1.687, 7.584, 10.937], [10.499, 9.547, 4.916], [9.411, 4.79, 1.084], [10.491, 6.933, 10.239], [9.021, 1.834, 1.283], [2.077, 9.009, 5.021], [7.634, 9.264, 5.122], [3.37, 6.471, 2.066], [9.495, 6.262, 5.06], [9.22, 9.228, 0.261], [0.734, 5.465, 7.899], [4.616, 2.26, 6.655], [4.25, 9.374, 0.024], [10.995, 7.875, 7.017], [8.455, 9.577, 7.807], [11.027, 11.036, 7.78], [9.375, 0.906, 5.722], [4.373, 1.04, 3.722], [5.964, 8.0, 1.637], [0.028, 9.177, 9.626], [0.211, 3.769, 2.557], [5.079, 6.118, 11.042], [9.52, 2.559, 7.756], [10.592, 3.854, 10.103], [4.557, 10.79, 8.654], [4.673, 9.602, 3.451], [1.006, 6.322, 4.108], [7.325, 3.959, 6.413], [8.671, 6.694, 8.192], [4.861, 9.377, 6.29], [1.509, 0.873, 3.62], [10.38, 7.603, 2.198], [1.772, 9.184, 2.11], [8.769, 3.887, 3.847], [9.467, 0.583, 9.819], [7.949, 10.117, 2.398], [3.173, 6.321, 6.256], [3.488, 0.784, 0.683], [6.762, 10.031, 10.131], [2.071, 0.627, 9.371], [2.206, 3.032, 8.306], [7.341, 4.296, 9.361], [5.988, 3.993, 3.665], [2.019, 8.847, 7.919], [6.336, 0.739, 0.875], [7.317, 1.256, 3.794], [4.929, 2.091, 9.706], [2.938, 3.869, 4.531], [2.168, 0.189, 6.296], [7.095, 0.858, 7.735], [6.893, 6.864, 6.076], [2.878, 6.501, 8.986], [5.07, 4.612, 8.257], [0.846, 1.819, 0.291]]}}, "structure_relaxed_by_dft": {"cubic_cell_side_angstrom": 11.102, "positions_angstrom": {"Hf": [[10.494, 3.035, 0.886], [0.933, 7.32, 8.884], [9.07, 0.615, 7.782], [0.775, 9.711, 6.56], [0.114, 8.469, 0.566], [5.01, 0.013, 10.476], [0.324, 0.038, 9.859]], "In": [[8.887, 8.365, 9.476], [2.998, 5.961, 11.035], [5.776, 8.27, 4.664], [1.817, 0.263, 1.719], [5.727, 5.814, 1.978], [5.833, 8.004, 10.468], [0.155, 3.43, 8.19], [8.574, 10.799, 4.314], [3.234, 10.586, 4.68], [7.467, 2.862, 2.408], [8.955, 5.323, 10.246], [8.052, 8.029, 1.692], [4.753, 2.735, 4.631], [8.262, 11.098, 0.422], [3.073, 4.761, 7.608], [2.763, 2.252, 10.471], [6.253, 2.767, 7.809], [9.928, 5.502, 3.005], [9.091, 3.02, 5.695], [7.213, 5.315, 4.667], [3.334, 1.017, 7.708], [3.734, 8.45, 1.741], [0.227, 5.885, 5.96], [3.067, 5.859, 4.086], [0.477, 8.338, 3.709], [8.846, 7.963, 6.251], [1.178, 2.747, 4.194], [6.754, 5.876, 7.842], [6.322, 9.934, 7.469], [3.776, 7.917, 7.427], [5.834, 0.047, 2.702], [5.496, 4.038, 10.395]], "O": [[5.089, 6.457, 3.996], [7.743, 6.345, 2.879], [6.528, 4.087, 1.056], [0.09, 3.654, 5.798], [0.252, 10.487, 0.679], [7.739, 7.056, 10.782], [3.422, 3.998, 0.04], [5.708, 7.84, 8.323], [1.713, 7.535, 10.899], [10.231, 9.397, 5.0], [9.392, 4.735, 1.128], [10.445, 6.903, 10.216], [9.034, 1.772, 1.381], [1.934, 8.965, 5.022], [7.328, 9.483, 5.399], [3.369, 6.379, 2.012], [9.482, 6.245, 5.06], [9.192, 9.195, 0.312], [0.73, 5.428, 7.908], [4.601, 2.24, 6.601], [4.202, 9.302, 11.016], [10.976, 7.832, 7.035], [8.5, 9.596, 7.792], [11.032, 11.085, 7.797], [9.384, 0.949, 5.706], [4.242, 1.01, 3.693], [5.9, 7.949, 1.588], [0.037, 9.154, 9.617], [0.267, 3.698, 2.585], [5.072, 6.087, 10.907], [9.442, 2.615, 7.758], [10.569, 3.836, 10.107], [4.673, 10.691, 8.502], [4.584, 9.532, 3.334], [0.954, 6.271, 4.033], [7.287, 4.009, 6.377], [8.636, 6.724, 8.116], [4.634, 9.325, 6.097], [1.406, 0.769, 3.64], [10.288, 7.564, 2.194], [1.714, 9.066, 2.109], [8.733, 3.869, 3.838], [9.462, 0.637, 9.821], [7.823, 10.035, 2.496], [3.03, 6.286, 6.185], [3.567, 0.738, 0.736], [6.787, 9.982, 10.157], [2.206, 0.519, 9.4], [2.216, 2.984, 8.312], [7.339, 4.281, 9.285], [5.932, 3.995, 3.589], [2.011, 8.854, 7.927], [6.329, 0.798, 0.833], [7.132, 1.292, 3.804], [4.932, 2.054, 9.622], [2.927, 3.814, 4.547], [2.135, 0.198, 6.28], [7.089, 0.875, 7.613], [6.894, 6.912, 5.968], [2.879, 6.456, 8.912], [5.057, 4.611, 8.17], [0.89, 1.784, 0.258]]}}, "run_times": ["melt and quench on the learned potential PET-MAD-S 1.6 (with VASP's single points, to correct its pressure), 6 runs (98 to 101 atoms): 3,370 to 7,562 s each on 16 vCPUs (AMD EPYC, Intel Xeon).", "r²SCAN+rVV10 relaxation in VASP, 6 runs (98 to 101 atoms): 998 to 2,632 s each on 16 vCPUs (AMD EPYC, Intel Xeon).", "r²SCAN response to a field in VASP, 4 runs (98 to 101 atoms): 1,984 to 2,847 s each on 16 vCPUs (AMD EPYC, Intel Xeon).", "r²SCAN+rVV10 force constants in VASP, 4 runs (98 to 101 atoms): 778 to 1,413 s each on 16 vCPUs (AMD EPYC, Intel Xeon).", "r²SCAN+rVV10 elastic constants in VASP, 6 runs (98 to 101 atoms): 1,609 to 2,674 s each on 16 vCPUs (AMD EPYC).", "HSE06 levels in VASP, 4 runs (98 to 101 atoms): 132 to 575 s each on 16 vCPUs (AMD EPYC).", "r²SCAN optical spectrum in VASP, 4 runs (98 to 101 atoms): 875 to 2,599 s each on 16 vCPUs (AMD EPYC, Intel Xeon)."]}